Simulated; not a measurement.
{"formula": "Lu2Au2In", "space_group": "P4/mbm", "property": "optical response and colour of a metal", "method": {"name": "r²SCAN", "program": "dft", "known_error": "In our tests on 21 metals, its reflectance near 633 nm missed the measured one by 4 percentage points in the median, but by 19 to 28 in copper, TiN and AuAl₂, and in an earlier test by 38 in VN."}, "notes": ["The spectrum is that of independent particles, without local fields or spin–orbit coupling. The free electrons' damping isn't calculated, but taken as 0.1 eV. The transitions between bands are smeared by 0.1 eV, and their lifetimes, which would smooth peaks and dips, are left out.", "A reflectance is a flat surface's at normal incidence, and the colour is that of its mirror reflection in daylight. They and ε are means over polarisations. The film is free-standing and has that mean ε, and the sunlight is AM1.5G. The sphere is far smaller than the wavelength, and a value for a range is a mean over photon energy. The dip is the lowest clear local minimum from 390 to 750 nm, and its place is only rough.", "r²SCAN puts the filled d bands of Au too high, so any transitions from them begin too low, in a true metal by some tenths of an eV.", "The lowest plasmon is taken as the first energy at which ε₁ rises through zero with an ε₂ under 2, or under 5 if that zero is sharp. The strongest peak of energy loss can lie far higher. Over 8 eV ε₁ often grazes zero, so the plasmon can be many eV wide, and another zero could have counted. Its energy hasn't been tested against measurement."], "structure": {"cell": {"a": 7.817, "c": 3.618}, "sites": [["Lu", "4g", 0.167, 0.667, 0], ["Au", "4h", 0.3699, 0.8699, 0.5], ["In", "2b", 0, 0, 0.5]], "relaxed_in": "r²SCAN", "starting_structure": "a calculated one from the Materials Project"}, "values": {"unscreened_plasma_energy_of_free_electrons_eV": 4.37, "least_unscreened_plasma_energy_over_polarisations_eV": 3.28, "polarisation_of_plasmon_and_onset": "along c", "lowest_plasmon_eV": 13.92, "interband_onset_eV": null, "reflectance_percent": {"450 nm": 45, "550 nm": 60, "633 nm": 71, "650 nm": 70}, "permittivity_at_633_nm": {"ε1": -11, "ε2": 19}, "dip_in_reflectance": {"wavelength_nm": 450, "reflectance_percent": 45}, "interband_ε2": {"0.5 eV": 62, "0.75 eV": 54, "1 eV": 44, "1.25 eV": 30, "1.5 eV": 23, "2 eV": 17, "3 eV": 13, "5 eV": 5.1}, "plasmonic_quality_−ε1/ε2_at_633_nm": 0.6, "colour_CIELAB": {"L*": 82, "a*": 7, "b*": 15, "C*": 16}, "sunlight_absorbed_by_an_opaque_piece_percent": 35, "daylight_through_a_10_nm_film_percent": 35, "width_of_hyperbolic_range_eV": 0.0, "absorption_of_a_small_sphere_in_water_um2_per_um3": {"400 to 700 nm": 21, "700 to 1350 nm": 4.0}, "mean_interband_ε2_from_800_to_2500_nm": 41}, "ground_state": {"method": "r²SCAN", "program": "dft", "energy_above_hull_meV_per_atom": 0, "magnetic_order": "none"}, "notes_on_the_results": {"notes": ["The free electrons' plasma energy is 4.37 eV (3.3 across c and 6.0 along c). The plasmon is given for light polarised along c, where the crystal conducts best. That polarisation's ε₁ first rises through zero at 3.28 eV, but with an ε₂ of 7.5 that is too damped to count as a plasmon. The lowest zero that is sharp, or has little loss, is the plasmon at 13.92 eV.", "Up to 8 eV, the mean ε₂ of the transitions between bands has a local peak of 13 at 3.0 eV. For light polarised along c, the ε₂ of the transitions between bands is already over 1 at 0.3 eV, the lowest energy that is looked at, so no onset is given. A clear window, in which it stays under 1 just above the plasmon, is looked for only where the plasmon lies under 5 eV.", "At 633 nm, by axis, ε is −10 + 25i across c and −14 + 6.4i along c. Depending on the polarisation, it reflects 66% across c and 82% along c, a contrast of 16 points.", "Between 0.5 and 5 eV, a small sphere of it in water absorbs with its most prominent peak at 2.36 eV, where its cross-section for each volume is 32 μm² per μm³ and ε is −4.5 + 4.5i for the polarisation that absorbs most. By 5 eV that cross-section has risen further, to 89. The sphere's plasmon needs ε₁ near −3.5 and a small ε₂.", "From 6.07 eV to 7.66 eV, ε₁ is negative for one polarisation and positive for another, and that is the widest of several such stretches. But to count as hyperbolic it has to be larger in size than ε₂ in both, and no such range is 0.05 eV wide. Within that stretch it comes nearest at 7.50 eV, where ε is −0.88 + 4.5i across c and 1.1 + 5.5i along c."]}, "run_times": {"this_property": ["r²SCAN single point with independent-particle optics (10 atoms, 256 k-points, 83 empty bands): 52 min on 4 vCPUs (AMD EPYC)."]}}